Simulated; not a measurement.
{"formula": "BiMn(AsO4)2", "space_group": "I-4m2", "property": "orbital make-up of the electronic states", "method": {"name": "r²SCAN+U (U = 1.7 eV on Mn), with Löwdin's projections of the states", "program": "our DFT code", "known_error": "In our tests on eleven compounds of Cr to Ni, VASP's U, which acts on other orbitals than our DFT code's, gave the d states 1 to 9 points more of the valence edge, in one made the lowest empty state another band's, and moved the d states' centre up by up to 0.4 eV and the anion's p down by up to 0.6 in the five where those were compared, while another choice of orbitals often changes a share by 10 to 60% of itself."}, "notes": ["Our DFT code projects the states on free atoms' orbitals, made orthogonal by Löwdin's method, and our own script averages over energy, so counts and shares are approximate.", "A shell's centre is the mean energy of the middle 80% of its filled states, over all its element's atoms, and its marks are the means around their 10% and 90% points. Its count includes its share of the bonds, so a formally empty shell has one too.", "What a shell has below the lowest energy that is counted, as in the 2s bands of N, O and F, is left out, so its count can be short.", "Energies are from the Fermi level, and states are counted down to −12 eV, or −17 for Bi 6s and As 4s. A shell may have gaps between its marks, so its centre is a mean and needn't be a level. Weight in a distant band can pull a mark far out, and the centre too.", "The U lowers the filled states of the shell that it acts on and raises the empty ones, so these figures depend on its size.", "Densities of states are of both spins, and are converged to about 5%, except beside narrow peaks and in dips. Those at the Fermi level are averaged over about 0.1 eV, so beside a steep edge they take in its tail.", "The rest of the states lies in shells that aren't named, such as most elements' outer s, or in no orbital, as between the atoms. Most metals' empty p shells aren't projected on, so their neighbours' counts and shares take in part of that weight.", "These states are calculated without spin–orbit coupling, which would split Bi 6p.", "The remaining notes are on the crystal's structure and ground state.", "r²SCAN+U can choose the wrong magnetic order, or give one to a crystal that really has none."], "caution": "The crystal's structure or ground state is in some doubt; see the notes after the results.", "structure": {"cell": {"a": 6.959, "c": 6.299}, "sites": [["Bi", "2a", 0, 0, 0], ["Mn", "2c", 0, 0.5, 0.25], ["As", "2b", 0, 0, 0.5], ["As", "2d", 0, 0.5, 0.75], ["O", "8i", 0.1856, 0, 0.6756], ["O", "8i", 0.3211, 0, 0.0685]], "relaxed_in": "r²SCAN+U (U = 1.7 eV on Mn)", "starting_structure": "a calculated one from the Alexandria database"}, "values": {"filled_shells": {"Bi 6s": {"electrons_per_atom": 1.6, "centre_eV": -8.09, "lower_mark_eV": -10.9, "upper_mark_eV": -0.4}, "Bi 6p": {"electrons_per_atom": 1.1, "centre_eV": -4.88, "lower_mark_eV": -7.9, "upper_mark_eV": -2.4}, "Mn 3d": {"electrons_per_atom": 5.1, "centre_eV": -2.03, "lower_mark_eV": -4.2, "upper_mark_eV": -0.5}, "As 4s": {"electrons_per_atom": 0.5, "centre_eV": -8.95, "lower_mark_eV": -10.6, "upper_mark_eV": -6.5}, "As 4p": {"electrons_per_atom": 1.2, "centre_eV": -5.17, "lower_mark_eV": -6.4, "upper_mark_eV": -3.0}, "O 2p": {"electrons_per_atom": 5.0, "centre_eV": -3.01, "lower_mark_eV": -6.7, "upper_mark_eV": -1.1}}, "states_at_the_fermi_level_per_eV_per_atom": 0.32, "mean_states_per_eV_per_atom_in_ranges_from_the_fermi_level": {"−1.5 to 0 eV": 0.65, "−0.3 to 0 eV": 0.33, "0 to 0.3 eV": 0.22, "0 to 1.5 eV": 0.056}, "shares_at_the_fermi_level_percent": {"O 2p": 61, "Mn 3d": 18, "Bi 6s": 16, "As 4p": 1, "As 4s": 1, "the rest": 4}, "states_at_the_fermi_level_per_eV_per_atom_of_its_element": {"Bi 6s": 0.61, "Bi 6p": 0.016, "Mn 3d": 0.67, "As 4s": 0.01, "As 4p": 0.019, "O 2p": 0.29}}, "ground_state": {"method": "r²SCAN+U", "program": "our DFT code", "energy_above_hull_meV_per_atom": 146, "magnetic_order": "ferromagnetic", "kind_of_order_is_decided_in_this_method": false}, "notes_on_the_results": {"notes": ["Within 1.5 eV of the Fermi level the density of states, per eV and atom and averaged over about 0.1 eV, is highest (1.43) at −1.40 eV. It stays above half of that from −2.53 to −0.93 eV, which reaches beyond those 1.5 eV. Within 1.5 eV of the Fermi level it is lowest (0.000) at the upper end of that range.", "The remaining notes are on the crystal's structure and ground state.", "The magnetic order is undecided, since the lowest states are too close to rank with confidence.", "The electrons with a U may settle in several states, and this is the lowest that a search found in this cell.", "The ground state's Fermi level lies about 0.5 eV below a gap of about 3.5 eV, with 1 hole between them for every 12 atoms.", "The crystal comes out as a metal with its U, which suits insulators: a U favours moments, and an order of charges or orbitals that would open a gap can be missed."]}, "run_times": {"this_property": ["Our DFT code, r²SCAN+U single point with density of states (12 atoms, 8×8×8 k-mesh, 14×14×14 k-mesh for the density of states, spin-polarised): 68 s on 16 vCPUs (AMD EPYC)."]}}